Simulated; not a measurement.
{"formula": "KNa2Zn2F7", "space_group": "I4/mmm", "property": "Bader charges", "method": {"name": "r²SCAN, with Bader's analysis of the density", "program": "our DFT code", "known_error": "In our tests on over 100 crystals, our DFT code's and VASP's mean charges of an element differed by 0.01 e in the median, and by about 0.3 e at most, in perchlorates, where our DFT code's match a calculation with all the electrons."}, "notes": ["A Bader charge is not an oxidation state: in a salt it's usually smaller, and in an alloy it also counts how the atoms share the space.", "Our own script averages the atoms' charges, and gives any maximum of the density on a bond between two like atoms of a non-metal or metalloid to those atoms.", "The remaining notes are on the crystal's structure and ground state.", "The gap of a halide in r²SCAN is typically 25 to 35% too narrow, by our tests."], "values": {"mean_charges_e": {"K": 0.9, "Na": 0.92, "Zn": 1.51, "F": -0.82}, "mean_basin_volumes_Å3": {"K": 17.4, "Na": 9.3, "Zn": 8.1, "F": 15.1}}, "structure": {"cell": {"a": 4.015, "c": 19.618}, "sites": [["K", "2a", 0, 0, 0], ["Na", "4e", 0, 0, 0.1852], ["Zn", "4e", 0, 0, 0.3953], ["F", "2b", 0, 0, 0.5], ["F", "4e", 0, 0, 0.2956], ["F", "8g", 0, 0.5, 0.1036]], "relaxed_in": "r²SCAN", "starting_structure": "a calculated one, made by putting other elements into a structure from the Materials Project or the Crystallography Open Database and relaxing it with the learned potential PET-OMat"}, "ground_state": {"method": "r²SCAN", "program": "our DFT code", "energy_above_hull_meV_per_atom": 45, "magnetic_order": "none"}, "run_times": {"this_property": ["Our DFT code, r²SCAN single point with Bader charges (12 atoms, 243 k-points): 20 s on 4 vCPUs (Intel Xeon)."]}}